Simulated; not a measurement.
{"series": "A free film of polar orthorhombic (Pca2₁) HfO2 with (101) faces, at its crystal's own lattice, with 1 × (F⁻ added on the polarisation's positive face and O replaced by F on its negative one) in the cell", "what_changes": "the thickness", "about": "These values are gathered from the members' own records, and the series may have further members that aren't given here. A pair of members is compared in the methods that have both. The methods disagree on it if two put it in opposite orders, each by more than any stated margin, and it's otherwise too close to tell if one is within that margin. Signs are counted likewise. A percentage is null where the mean size is within the margin. Agreement between methods doesn't show that they're right.", "quantities": [{"quantity": "the mean surface energy of its two faces, against free HF and H2O at 0 K, in J/m²", "methods_and_checks": ["Single points, in VASP unless another code is named, on r²SCAN+rVV10 structures that the learned potential PET-MAD searched, at 0 K with static nuclei. One-shot HSE06 is HSE06's energy and levels on r²SCAN+rVV10's orbitals, without self-consistency. It hasn't been checked against measurements. A search with twice the effort, from another seed, found a lower form, by over 0.02 J/m², in 3 of 34 films with an ending or moved ions that keep their phase. The largest gain was 0.09 J/m², or 8% of their mean surface energy. The records give the forms so found, but a film with no such start may have missed as much."], "members": [{"member": "4 layers", "note": "The bare film that its change counts from is only metastable, 0.19 J/m² over one that has left the phase, in r²SCAN+rVV10. Its polar shift is only rough, and can be off by up to 40% of the crystal's. It's taken from its middle cations' bonded anions alone, as the film is too thin or too rearranged for their whole cages.", "r²SCAN+rVV10": 1.363, "r²SCAN": 1.12, "PBEsol": 1.048, "LDA": 1.247, "one-shot HSE06": 0.994, "HSE06": 0.988}, {"member": "6 layers", "note": "The bare film that its change counts from is only metastable, 0.08 J/m² over one that has left the phase, in r²SCAN+rVV10.", "r²SCAN+rVV10": 1.372, "r²SCAN": 1.122, "PBEsol": 1.051, "LDA": 1.253, "one-shot HSE06": 0.998, "HSE06": 0.992}, {"member": "8 layers", "note": "The bare film that its change counts from is only metastable, 0.27 J/m² over one that has left the phase, in r²SCAN+rVV10.", "r²SCAN+rVV10": 1.375, "r²SCAN": 1.131, "PBEsol": 1.069, "LDA": 1.272, "one-shot HSE06": 1.029, "HSE06": 1.024}, {"member": "12 layers", "note": "The bare film that its change counts from is only metastable, 0.42 J/m² over one that has left the phase, in r²SCAN+rVV10.", "r²SCAN+rVV10": 1.376, "r²SCAN": 1.13, "PBEsol": 1.068, "LDA": 1.272, "one-shot HSE06": 1.03}], "agreement": {"margin": 0.02, "all methods": {"on_each_member's_sign": {"agree": 4, "disagree": 0}, "on_each_pair's_order": {"agree": 0, "disagree": 0, "too_close_to_tell": 6}}, "r²SCAN against r²SCAN+rVV10": {"on_each_member's_sign": {"agree": 4, "disagree": 0}, "on_each_pair's_order": {"agree": 0, "disagree": 0, "too_close_to_tell": 6}, "mean_difference": -0.246, "mean_absolute_difference_as_percent_of_the_mean_size": 17.9, "mean_absolute_difference_in_changes_between_members_as_percent_of_their_mean_size": null}, "PBEsol against r²SCAN+rVV10": {"on_each_member's_sign": {"agree": 4, "disagree": 0}, "on_each_pair's_order": {"agree": 0, "disagree": 0, "too_close_to_tell": 6}, "mean_difference": -0.312, "mean_absolute_difference_as_percent_of_the_mean_size": 22.8, "mean_absolute_difference_in_changes_between_members_as_percent_of_their_mean_size": null}, "LDA against r²SCAN+rVV10": {"on_each_member's_sign": {"agree": 4, "disagree": 0}, "on_each_pair's_order": {"agree": 0, "disagree": 0, "too_close_to_tell": 6}, "mean_difference": -0.11, "mean_absolute_difference_as_percent_of_the_mean_size": 8.1, "mean_absolute_difference_in_changes_between_members_as_percent_of_their_mean_size": null}, "one-shot HSE06 against r²SCAN+rVV10": {"on_each_member's_sign": {"agree": 4, "disagree": 0}, "on_each_pair's_order": {"agree": 0, "disagree": 0, "too_close_to_tell": 6}, "mean_difference": -0.359, "mean_absolute_difference_as_percent_of_the_mean_size": 26.2, "mean_absolute_difference_in_changes_between_members_as_percent_of_their_mean_size": null}, "HSE06 against r²SCAN+rVV10": {"on_each_member's_sign": {"agree": 3, "disagree": 0}, "on_each_pair's_order": {"agree": 0, "disagree": 0, "too_close_to_tell": 3}, "mean_difference": -0.369, "mean_absolute_difference_as_percent_of_the_mean_size": 26.9, "mean_absolute_difference_in_changes_between_members_as_percent_of_their_mean_size": null}}}, {"quantity": "the film's energy over the compound's usual crystal, against free HF and H2O at 0 K, in meV per cation", "methods_and_checks": ["Single points, in VASP unless another code is named, on r²SCAN+rVV10 structures that the learned potential PET-MAD searched, at 0 K with static nuclei. One-shot HSE06 is HSE06's energy and levels on r²SCAN+rVV10's orbitals, without self-consistency. It hasn't been checked against measurements. A search with twice the effort, from another seed, found a lower form, by over 0.02 J/m², in 3 of 34 films with an ending or moved ions that keep their phase. The largest gain was 0.09 J/m², or 8% of their mean surface energy. The records give the forms so found, but a film with no such start may have missed as much."], "members": [{"member": "4 layers", "note": "The bare film that its change counts from is only metastable, 0.19 J/m² over one that has left the phase, in r²SCAN+rVV10. Its polar shift is only rough, and can be off by up to 40% of the crystal's. It's taken from its middle cations' bonded anions alone, as the film is too thin or too rearranged for their whole cages.", "r²SCAN+rVV10": 819.1, "r²SCAN": 697.6, "PBEsol": 655.3, "LDA": 757.0, "one-shot HSE06": 636.3, "HSE06": 633.3}, {"member": "6 layers", "note": "The bare film that its change counts from is only metastable, 0.08 J/m² over one that has left the phase, in r²SCAN+rVV10.", "r²SCAN+rVV10": 564.2, "r²SCAN": 486.4, "PBEsol": 458.0, "LDA": 523.2, "one-shot HSE06": 449.6, "HSE06": 447.9}, {"member": "8 layers", "note": "The bare film that its change counts from is only metastable, 0.27 J/m² over one that has left the phase, in r²SCAN+rVV10.", "r²SCAN+rVV10": 435.3, "r²SCAN": 382.7, "PBEsol": 363.4, "LDA": 409.8, "one-shot HSE06": 364.1, "HSE06": 363.4}, {"member": "12 layers", "note": "The bare film that its change counts from is only metastable, 0.42 J/m² over one that has left the phase, in r²SCAN+rVV10.", "r²SCAN+rVV10": 305.2, "r²SCAN": 275.6, "PBEsol": 262.1, "LDA": 289.4, "one-shot HSE06": 266.9}], "agreement": {"margin": 3.0, "all methods": {"on_each_member's_sign": {"agree": 4, "disagree": 0}, "on_each_pair's_order": {"agree": 6, "disagree": 0}}, "r²SCAN against r²SCAN+rVV10": {"on_each_member's_sign": {"agree": 4, "disagree": 0}, "on_each_pair's_order": {"agree": 6, "disagree": 0}, "mean_difference": -70.4, "mean_absolute_difference_as_percent_of_the_mean_size": 13.3, "mean_absolute_difference_in_changes_between_members_as_percent_of_their_mean_size": 18.0}, "PBEsol against r²SCAN+rVV10": {"on_each_member's_sign": {"agree": 4, "disagree": 0}, "on_each_pair's_order": {"agree": 6, "disagree": 0}, "mean_difference": -96.3, "mean_absolute_difference_as_percent_of_the_mean_size": 18.1, "mean_absolute_difference_in_changes_between_members_as_percent_of_their_mean_size": 23.7}, "LDA against r²SCAN+rVV10": {"on_each_member's_sign": {"agree": 4, "disagree": 0}, "on_each_pair's_order": {"agree": 6, "disagree": 0}, "mean_difference": -36.1, "mean_absolute_difference_as_percent_of_the_mean_size": 6.8, "mean_absolute_difference_in_changes_between_members_as_percent_of_their_mean_size": 9.2}, "one-shot HSE06 against r²SCAN+rVV10": {"on_each_member's_sign": {"agree": 4, "disagree": 0}, "on_each_pair's_order": {"agree": 6, "disagree": 0}, "mean_difference": -102.0, "mean_absolute_difference_as_percent_of_the_mean_size": 19.2, "mean_absolute_difference_in_changes_between_members_as_percent_of_their_mean_size": 28.5}, "HSE06 against r²SCAN+rVV10": {"on_each_member's_sign": {"agree": 3, "disagree": 0}, "on_each_pair's_order": {"agree": 3, "disagree": 0}, "mean_difference": -125.0, "mean_absolute_difference_as_percent_of_the_mean_size": 20.6, "mean_absolute_difference_in_changes_between_members_as_percent_of_their_mean_size": 29.7}}}, {"quantity": "the film's gap, in eV", "methods_and_checks": ["Single points, in VASP unless another code is named, on r²SCAN+rVV10 structures that the learned potential PET-MAD searched, at 0 K with static nuclei. One-shot HSE06 is HSE06's energy and levels on r²SCAN+rVV10's orbitals, without self-consistency. The crystals' ionisation energies in HSE06, one-shot or self-consistent, against 9 from photoemission on oxides and GaN: 7% off on average (our mark is 10%), and 3 are too large in size; the changes between them are 71% off (mark 50%), and 24 of 27 go the right way. This missed our marks. A search with twice the effort, from another seed, found a lower form, by over 0.02 J/m², in 3 of 34 films with an ending or moved ions that keep their phase. The largest gain was 0.09 J/m², or 8% of their mean surface energy. The records give the forms so found, but a film with no such start may have missed as much. One-shot gaps are wider than self-consistent ones by 10% in TiO2, 32% in CeO2, and within 5% of them in our other compounds that had both."], "members": [{"member": "4 layers", "note": "The bare film that its change counts from is only metastable, 0.19 J/m² over one that has left the phase, in r²SCAN+rVV10. Its polar shift is only rough, and can be off by up to 40% of the crystal's. It's taken from its middle cations' bonded anions alone, as the film is too thin or too rearranged for their whole cages.", "r²SCAN+rVV10": 4.31, "one-shot HSE06": 5.38, "HSE06": 5.28}, {"member": "6 layers", "note": "The bare film that its change counts from is only metastable, 0.08 J/m² over one that has left the phase, in r²SCAN+rVV10.", "r²SCAN+rVV10": 4.39, "one-shot HSE06": 5.47, "HSE06": 5.37}, {"member": "8 layers", "note": "The bare film that its change counts from is only metastable, 0.27 J/m² over one that has left the phase, in r²SCAN+rVV10.", "r²SCAN+rVV10": 4.39, "one-shot HSE06": 5.47, "HSE06": 5.35}, {"member": "12 layers", "note": "The bare film that its change counts from is only metastable, 0.42 J/m² over one that has left the phase, in r²SCAN+rVV10.", "r²SCAN+rVV10": 4.25, "one-shot HSE06": 5.32}], "agreement": {"margin": 0.05, "all methods": {"on_each_member's_sign": {"agree": 4, "disagree": 0}, "on_each_pair's_order": {"agree": 5, "disagree": 0, "too_close_to_tell": 1}}, "one-shot HSE06 against r²SCAN+rVV10": {"on_each_member's_sign": {"agree": 4, "disagree": 0}, "on_each_pair's_order": {"agree": 5, "disagree": 0, "too_close_to_tell": 1}, "mean_difference": 1.08, "mean_absolute_difference_as_percent_of_the_mean_size": 24.8, "mean_absolute_difference_in_changes_between_members_as_percent_of_their_mean_size": 8.0}, "HSE06 against r²SCAN+rVV10": {"on_each_member's_sign": {"agree": 3, "disagree": 0}, "on_each_pair's_order": {"agree": 2, "disagree": 0, "too_close_to_tell": 1}, "mean_difference": 0.97, "mean_absolute_difference_as_percent_of_the_mean_size": 22.2, "mean_absolute_difference_in_changes_between_members_as_percent_of_their_mean_size": 25.0}}}, {"quantity": "the crystal's ionisation energy through the film's faces, as their mean, in eV", "methods_and_checks": ["Single points, in VASP unless another code is named, on r²SCAN+rVV10 structures that the learned potential PET-MAD searched, at 0 K with static nuclei. One-shot HSE06 is HSE06's energy and levels on r²SCAN+rVV10's orbitals, without self-consistency. The crystals' ionisation energies in HSE06, one-shot or self-consistent, against 9 from photoemission on oxides and GaN: 7% off on average (our mark is 10%), and 3 are too large in size; the changes between them are 71% off (mark 50%), and 24 of 27 go the right way. This missed our marks. A search with twice the effort, from another seed, found a lower form, by over 0.02 J/m², in 3 of 34 films with an ending or moved ions that keep their phase. The largest gain was 0.09 J/m², or 8% of their mean surface energy. The records give the forms so found, but a film with no such start may have missed as much. One-shot gaps are wider than self-consistent ones by 10% in TiO2, 32% in CeO2, and within 5% of them in our other compounds that had both."], "members": [{"member": "4 layers", "note": "The bare film that its change counts from is only metastable, 0.19 J/m² over one that has left the phase, in r²SCAN+rVV10. Its polar shift is only rough, and can be off by up to 40% of the crystal's. It's taken from its middle cations' bonded anions alone, as the film is too thin or too rearranged for their whole cages.", "r²SCAN+rVV10": 7.64, "one-shot HSE06": 8.39, "HSE06": 8.39}, {"member": "6 layers", "note": "The bare film that its change counts from is only metastable, 0.08 J/m² over one that has left the phase, in r²SCAN+rVV10.", "r²SCAN+rVV10": 7.54, "one-shot HSE06": 8.29, "HSE06": 8.28}, {"member": "8 layers", "note": "The bare film that its change counts from is only metastable, 0.27 J/m² over one that has left the phase, in r²SCAN+rVV10.", "r²SCAN+rVV10": 7.38, "one-shot HSE06": 8.14, "HSE06": 8.12}, {"member": "12 layers", "note": "The bare film that its change counts from is only metastable, 0.42 J/m² over one that has left the phase, in r²SCAN+rVV10.", "r²SCAN+rVV10": 7.28, "one-shot HSE06": 8.03}], "agreement": {"margin": 0.05, "all methods": {"on_each_member's_sign": {"agree": 4, "disagree": 0}, "on_each_pair's_order": {"agree": 6, "disagree": 0}}, "one-shot HSE06 against r²SCAN+rVV10": {"on_each_member's_sign": {"agree": 4, "disagree": 0}, "on_each_pair's_order": {"agree": 6, "disagree": 0}, "mean_difference": 0.752, "mean_absolute_difference_as_percent_of_the_mean_size": 10.1, "mean_absolute_difference_in_changes_between_members_as_percent_of_their_mean_size": 2.4}, "HSE06 against r²SCAN+rVV10": {"on_each_member's_sign": {"agree": 3, "disagree": 0}, "on_each_pair's_order": {"agree": 3, "disagree": 0}, "mean_difference": 0.743, "mean_absolute_difference_as_percent_of_the_mean_size": 9.9, "mean_absolute_difference_in_changes_between_members_as_percent_of_their_mean_size": 3.8}}}, {"quantity": "the energy of the change from the bare film, against free HF and H2O at 0 K, in eV for each pair of charges", "methods_and_checks": ["Single points, in VASP unless another code is named, on r²SCAN+rVV10 structures that the learned potential PET-MAD searched, at 0 K with static nuclei. One-shot HSE06 is HSE06's energy and levels on r²SCAN+rVV10's orbitals, without self-consistency. It hasn't been checked against measurements. A search with twice the effort, from another seed, found a lower form, by over 0.02 J/m², in 3 of 34 films with an ending or moved ions that keep their phase. The largest gain was 0.09 J/m², or 8% of their mean surface energy. The records give the forms so found, but a film with no such start may have missed as much."], "members": [{"member": "4 layers", "note": "The bare film that its change counts from is only metastable, 0.19 J/m² over one that has left the phase, in r²SCAN+rVV10. Its polar shift is only rough, and can be off by up to 40% of the crystal's. It's taken from its middle cations' bonded anions alone, as the film is too thin or too rearranged for their whole cages.", "r²SCAN+rVV10": -3.776, "r²SCAN": -3.755, "PBEsol": -3.451, "LDA": -3.506, "one-shot HSE06": -3.628, "HSE06": -3.624}, {"member": "6 layers", "note": "The bare film that its change counts from is only metastable, 0.08 J/m² over one that has left the phase, in r²SCAN+rVV10.", "r²SCAN+rVV10": -4.414, "r²SCAN": -4.369, "PBEsol": -4.085, "LDA": -4.272, "one-shot HSE06": -4.249, "HSE06": -4.243}, {"member": "8 layers", "note": "The bare film that its change counts from is only metastable, 0.27 J/m² over one that has left the phase, in r²SCAN+rVV10.", "r²SCAN+rVV10": -4.518, "r²SCAN": -4.396, "PBEsol": -4.094, "LDA": -4.243, "one-shot HSE06": -4.099, "HSE06": -4.083}, {"member": "12 layers", "note": "The bare film that its change counts from is only metastable, 0.42 J/m² over one that has left the phase, in r²SCAN+rVV10.", "r²SCAN+rVV10": -5.193, "r²SCAN": -5.01, "PBEsol": -4.735, "LDA": -4.95, "one-shot HSE06": -4.645}], "agreement": {"margin": 0.03, "all methods": {"on_each_member's_sign": {"agree": 4, "disagree": 0}, "on_each_pair's_order": {"agree": 5, "disagree": 1}}, "r²SCAN against r²SCAN+rVV10": {"on_each_member's_sign": {"agree": 4, "disagree": 0}, "on_each_pair's_order": {"agree": 5, "disagree": 0, "too_close_to_tell": 1}, "mean_difference": 0.0927, "mean_absolute_difference_as_percent_of_the_mean_size": 2.1, "mean_absolute_difference_in_changes_between_members_as_percent_of_their_mean_size": 12.9}, "PBEsol against r²SCAN+rVV10": {"on_each_member's_sign": {"agree": 4, "disagree": 0}, "on_each_pair's_order": {"agree": 5, "disagree": 0, "too_close_to_tell": 1}, "mean_difference": 0.384, "mean_absolute_difference_as_percent_of_the_mean_size": 8.6, "mean_absolute_difference_in_changes_between_members_as_percent_of_their_mean_size": 11.3}, "LDA against r²SCAN+rVV10": {"on_each_member's_sign": {"agree": 4, "disagree": 0}, "on_each_pair's_order": {"agree": 5, "disagree": 0, "too_close_to_tell": 1}, "mean_difference": 0.232, "mean_absolute_difference_as_percent_of_the_mean_size": 5.2, "mean_absolute_difference_in_changes_between_members_as_percent_of_their_mean_size": 9.8}, "one-shot HSE06 against r²SCAN+rVV10": {"on_each_member's_sign": {"agree": 4, "disagree": 0}, "on_each_pair's_order": {"agree": 5, "disagree": 1}, "mean_difference": 0.32, "mean_absolute_difference_as_percent_of_the_mean_size": 7.2, "mean_absolute_difference_in_changes_between_members_as_percent_of_their_mean_size": 33.4}, "HSE06 against r²SCAN+rVV10": {"on_each_member's_sign": {"agree": 3, "disagree": 0}, "on_each_pair's_order": {"agree": 2, "disagree": 1}, "mean_difference": 0.253, "mean_absolute_difference_as_percent_of_the_mean_size": 6.0, "mean_absolute_difference_in_changes_between_members_as_percent_of_their_mean_size": 38.1}}}, {"quantity": "the mean surface stress, in N/m", "methods_and_checks": ["Single points, in VASP unless another code is named, on r²SCAN+rVV10 structures that the learned potential PET-MAD searched, at 0 K with static nuclei. One-shot HSE06 is HSE06's energy and levels on r²SCAN+rVV10's orbitals, without self-consistency. It hasn't been checked against measurements. A search with twice the effort, from another seed, found a lower form, by over 0.02 J/m², in 3 of 34 films with an ending or moved ions that keep their phase. The largest gain was 0.09 J/m², or 8% of their mean surface energy. The records give the forms so found, but a film with no such start may have missed as much."], "members": [{"member": "4 layers", "note": "The bare film that its change counts from is only metastable, 0.19 J/m² over one that has left the phase, in r²SCAN+rVV10. Its polar shift is only rough, and can be off by up to 40% of the crystal's. It's taken from its middle cations' bonded anions alone, as the film is too thin or too rearranged for their whole cages.", "r²SCAN+rVV10": 1.07}, {"member": "6 layers", "note": "The bare film that its change counts from is only metastable, 0.08 J/m² over one that has left the phase, in r²SCAN+rVV10.", "r²SCAN+rVV10": 1.29}, {"member": "8 layers", "note": "The bare film that its change counts from is only metastable, 0.27 J/m² over one that has left the phase, in r²SCAN+rVV10.", "r²SCAN+rVV10": 2.71}, {"member": "12 layers", "note": "The bare film that its change counts from is only metastable, 0.42 J/m² over one that has left the phase, in r²SCAN+rVV10.", "r²SCAN+rVV10": 2.79}]}, {"quantity": "the vacuum's level beside the polarisation's negative face, over that beside its positive one, in eV", "methods_and_checks": ["Single points, in VASP unless another code is named, on r²SCAN+rVV10 structures that the learned potential PET-MAD searched, at 0 K with static nuclei. One-shot HSE06 is HSE06's energy and levels on r²SCAN+rVV10's orbitals, without self-consistency. It hasn't been checked against measurements. A search with twice the effort, from another seed, found a lower form, by over 0.02 J/m², in 3 of 34 films with an ending or moved ions that keep their phase. The largest gain was 0.09 J/m², or 8% of their mean surface energy. The records give the forms so found, but a film with no such start may have missed as much."], "members": [{"member": "4 layers", "note": "The bare film that its change counts from is only metastable, 0.19 J/m² over one that has left the phase, in r²SCAN+rVV10. Its polar shift is only rough, and can be off by up to 40% of the crystal's. It's taken from its middle cations' bonded anions alone, as the film is too thin or too rearranged for their whole cages.", "r²SCAN+rVV10": 0.69, "r²SCAN": 0.7, "PBEsol": 0.66, "LDA": 0.66}, {"member": "6 layers", "note": "The bare film that its change counts from is only metastable, 0.08 J/m² over one that has left the phase, in r²SCAN+rVV10.", "r²SCAN+rVV10": 0.41, "r²SCAN": 0.41, "PBEsol": 0.4, "LDA": 0.4}, {"member": "8 layers", "note": "The bare film that its change counts from is only metastable, 0.27 J/m² over one that has left the phase, in r²SCAN+rVV10.", "r²SCAN+rVV10": 0.61, "r²SCAN": 0.61, "PBEsol": 0.58, "LDA": 0.58}, {"member": "12 layers", "note": "The bare film that its change counts from is only metastable, 0.42 J/m² over one that has left the phase, in r²SCAN+rVV10.", "r²SCAN+rVV10": 0.41, "r²SCAN": 0.41, "PBEsol": 0.41, "LDA": 0.42}], "agreement": {"margin": 0.05, "all methods": {"on_each_member's_sign": {"agree": 4, "disagree": 0}, "on_each_pair's_order": {"agree": 5, "disagree": 0, "too_close_to_tell": 1}}, "r²SCAN against r²SCAN+rVV10": {"on_each_member's_sign": {"agree": 4, "disagree": 0}, "on_each_pair's_order": {"agree": 5, "disagree": 0, "too_close_to_tell": 1}, "mean_difference": 0.0025, "mean_absolute_difference_as_percent_of_the_mean_size": 0.5, "mean_absolute_difference_in_changes_between_members_as_percent_of_their_mean_size": 2.9}, "PBEsol against r²SCAN+rVV10": {"on_each_member's_sign": {"agree": 4, "disagree": 0}, "on_each_pair's_order": {"agree": 5, "disagree": 0, "too_close_to_tell": 1}, "mean_difference": -0.0175, "mean_absolute_difference_as_percent_of_the_mean_size": 3.3, "mean_absolute_difference_in_changes_between_members_as_percent_of_their_mean_size": 10.6}, "LDA against r²SCAN+rVV10": {"on_each_member's_sign": {"agree": 4, "disagree": 0}, "on_each_pair's_order": {"agree": 5, "disagree": 0, "too_close_to_tell": 1}, "mean_difference": -0.015, "mean_absolute_difference_as_percent_of_the_mean_size": 3.8, "mean_absolute_difference_in_changes_between_members_as_percent_of_their_mean_size": 13.5}}}, {"quantity": "the polar shift in the film's middle, as a percentage of the crystal's", "methods_and_checks": ["Single points, in VASP unless another code is named, on r²SCAN+rVV10 structures that the learned potential PET-MAD searched, at 0 K with static nuclei. One-shot HSE06 is HSE06's energy and levels on r²SCAN+rVV10's orbitals, without self-consistency. It hasn't been checked against measurements. A search with twice the effort, from another seed, found a lower form, by over 0.02 J/m², in 3 of 34 films with an ending or moved ions that keep their phase. The largest gain was 0.09 J/m², or 8% of their mean surface energy. The records give the forms so found, but a film with no such start may have missed as much."], "members": [{"member": "4 layers", "note": "The bare film that its change counts from is only metastable, 0.19 J/m² over one that has left the phase, in r²SCAN+rVV10. Its polar shift is only rough, and can be off by up to 40% of the crystal's. It's taken from its middle cations' bonded anions alone, as the film is too thin or too rearranged for their whole cages."}, {"member": "6 layers", "note": "The bare film that its change counts from is only metastable, 0.08 J/m² over one that has left the phase, in r²SCAN+rVV10.", "r²SCAN+rVV10": 105.0}, {"member": "8 layers", "note": "The bare film that its change counts from is only metastable, 0.27 J/m² over one that has left the phase, in r²SCAN+rVV10.", "r²SCAN+rVV10": 110.0}, {"member": "12 layers", "note": "The bare film that its change counts from is only metastable, 0.42 J/m² over one that has left the phase, in r²SCAN+rVV10.", "r²SCAN+rVV10": 105.0}]}]}